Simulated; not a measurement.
{"formula": "CaMnGe2O6", "space_group": "C2/c", "property": "relaxed structure and formation energy", "method": {"name": "r²SCAN+U (U = 1.7 eV on Mn)", "program": "dft", "known_error": "On oxides and halides with a U in our tests, it missed measured formation enthalpies by 0.03 eV per atom and volumes by 1% on average. Its competing phases and elements may have used any of our builds. Put on one zero, their energies agreed within 0.13 meV per atom in nine of ten, but about one magnetic run in fifty ended in another state."}, "notes": ["A learned potential took the relaxation's first steps, and DFT finished it. No distortion of lower symmetry was looked for, except any that an order of spins or orbitals brings, so the crystal may be unstable against one.", "The hull is built from a list of measured and predicted phases of these elements, in the same method. Most of those were relaxed by a learned potential and then loosely by DFT, which in a few left the potential's cell as it was.", "The energies of the metals with a U, and of O₂, F₂ and Cl₂, each have a shift that is fitted to measured formation enthalpies.", "A label such as O1 counts that element's sites, in the structure's order.", "The formation energy is relative to fcc Ca, Mn's fitted energy, diamond Ge and O₂'s fitted energy.", "Our list of phases has no other structure of this formula, so none was compared.", "The relaxed crystal is itself among the listed phases, one from the Materials Project.", "In our tests on oxides of divalent Mn or Ni, the gap in r²SCAN with a U was mostly too narrow, by up to 1.8 eV.", "r²SCAN+U can choose the wrong magnetic order, or give one to a crystal that really has none."], "values": {"formation_energy_eV_per_atom": -2.325, "energy_above_hull_meV_per_atom": 0, "band_gap_eV": 1.96, "gap_is_direct": false, "least_direct_gap_eV": 2.21, "density_g_per_cm3": 4.5, "volume_Å3_per_atom": 12.42, "magnetic_order": "antiferromagnetic", "kind_of_order_is_decided_in_this_method": true, "net_moment_μB_per_formula_unit": 0.0, "dimensions_of_bonding": 3, "is_polar": false, "nearest_neighbours_Å": {"Ge–O": 1.71, "Mn–O": 2.12, "Ca–O": 2.34}, "neighbours": {"Ca": "8 O at 2.34 to 2.74 Å", "Mn": "6 O (2 at 2.12, 2 at 2.18 and 2 at 2.23 Å) [MnO₆ octahedron, angles 80 to 98°]", "Ge": "4 O at 1.71 to 1.82 Å [GeO₄ tetrahedron, angles 101 to 119°]", "O1": "1 Ge at 1.73 Å, 2 Mn at 2.18 and 2.23 Å and 1 Ca at 2.38 Å", "O2": "1 Ge at 1.71 Å, 1 Mn at 2.12 Å and 1 Ca at 2.34 Å", "O3": "2 Ge at 1.80 and 1.82 Å (129° apart) and 2 Ca at 2.62 and 2.74 Å"}, "shortest_distances_of_other_pairs_Å": {"Mn–Mn": 3.19, "Ca–Ge": 3.25, "Ge–Ge": 3.26, "Ca–Mn": 3.36, "Mn–Ge": 3.43}, "lowest_mixture_of_other_formulas": [{"formula": "CaGe2O5", "space_group": "Pbam", "share_of_atoms": 0.4, "formation_energy_eV_per_atom": -2.377, "structure_is_from": "the Materials Project"}, {"formula": "CaMnGeO4", "space_group": "Pnma", "share_of_atoms": 0.35, "formation_energy_eV_per_atom": -2.465, "structure_is_from": "the Materials Project"}, {"formula": "MnGeO3", "space_group": "R-3", "share_of_atoms": 0.25, "formation_energy_eV_per_atom": -1.996, "structure_is_from": "the Materials Project"}], "energy_above_that_mixture_meV_per_atom": -12}, "measured": ["Measured: band gap 3.44 eV (powder, diffuse reflectance)."], "structure": {"cell": {"a": 10.294, "b": 9.108, "c": 5.464, "beta": 104.14}, "sites": [["Ca", "4e", 0, 0.1938, 0.25], ["Mn", "4e", 0, 0.5909, 0.25], ["Ge", "8f", 0.2139, 0.0981, 0.7667], ["O", "8f", 0.1134, 0.4033, 0.1426], ["O", "8f", 0.1338, 0.2569, 0.6476], ["O", "8f", 0.1432, 0.0325, 0.0172]], "relaxed_in": "r²SCAN+U (U = 1.7 eV on Mn)", "before_relaxation": {"source": "a calculated one from the Materials Project", "space_group": "C2/c", "cell": {"a": 10.401, "b": 9.286, "c": 5.534, "beta": 104.41}, "sites": [["Ca", "4e", 0, 0.1967, 0.25], ["Mn", "4e", 0, 0.5922, 0.25], ["Ge", "8f", 0.2132, 0.0973, 0.7696], ["O", "8f", 0.1132, 0.4046, 0.1421], ["O", "8f", 0.1327, 0.2544, 0.6488], ["O", "8f", 0.1427, 0.0333, 0.0207]]}}, "notes_on_the_results": {"notes": ["Through its 8 O, Ca shares edges with 2 Ca, 3 Mn and 4 Ge, and corners with 4 Ge. Through its 6 O, Mn shares edges with 3 Ca and 2 Mn, and corners with 6 Ge. Through its 4 O, Ge shares edges with 2 Ca, and corners with 2 Ca, 3 Mn and 2 Ge (Ge–O–Ge 129°).", "The CaGe₂O₅ in the mixture lies 2 meV per atom below a measured form, which is in space group P-1 (COD 8103645).", "Occupations of the d shells' natural orbitals, out of 1 for each spin, with U = 1.7 eV on Mn: Mn, majority 1.00 × 3, 0.99 × 2 and minority 0.09 × 2, 0.03 × 2, 0.02.", "The band gap is indirect, from the zone-boundary point k = (1, 0, 0) to Γ. The least direct gap lies at Γ. Here k is in the reciprocal axes of the conventional cell."]}, "run_times": {"relaxation_and_ground_state": ["r²SCAN+U single point, 3 runs (20 atoms, spin-polarised): from 18 s (40 k-points) to 78 s (144 k-points) on 4 vCPUs, summing to 2.6 min.", "r²SCAN+U relaxation (20 atoms, 40 k-points, spin-polarised, 6 steps): 31 s on 4 vCPUs (Intel Xeon 6975P-C).", "r²SCAN+U relaxation (20 atoms, 144 k-points, spin-polarised, 5 steps): 33 s on 16 vCPUs (AMD EPYC).", "r²SCAN+U single point, 5 runs (20 atoms, spin-polarised, light settings): from 14 s to 20 s (both of those: 40 k-points) on 4 vCPUs (AMD EPYC), summing to 85 s.", "r²SCAN+U single point, 8 runs (40 atoms, spin-polarised, light settings): from 11 s (20 k-points) to 18 s (24 k-points) on 16 vCPUs (AMD EPYC), summing to 1.9 min.", "r²SCAN+U single point with band energies, 2 runs (20 atoms, 144 k-points, spin-polarised): 78 s (bands at 15 k-points) and 2.5 min (bands at 87 k-points) on 4 vCPUs (Intel Xeon 6975P-C).", "Together these used 73 vCPU-minutes."]}}